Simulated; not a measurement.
{"formula": "Rb2LaPuTe4", "space_group": "P2/m", "property": "effective masses", "method": {"name": "r²SCAN+rVV10 without spin–orbit coupling or phonons, as the bare bands' conductivity masses, averaged over each edge's carriers at 300 K", "program": "The DFT code and BoltzTraP2 26.3.1", "known_error": "We have no test on magnets or on bands as narrow as its electrons', whose masses depend strongly on the functional, and whose real carriers often hop as small polarons."}, "notes": ["A carrier's mass is the harmonic mean over directions.", "The distance to the next band is the least at one k-point, among the states within 0.1 eV of the edge.", "A density-of-states mass is that of one band with both spins which would hold as many carriers.", "The moments are held in their order, which a real crystal may have lost at 300 K. Another order, even of nearly the same energy, can halve or double a heavy mass.", "Values are capped at 50 mₑ. A heavier mass is only rough, and the interpolation's noise can make it far too light.", "In reality an actinide's 5f bands are much changed by spin–orbit coupling and by correlation, which are left out, so the figures for any edge that is made of them are only a rough guide.", "Coordinates of k are in the reciprocal axes of the conventional cell.", "The remaining notes are on the crystal's structure and ground state.", "A partly filled 5f shell has several states in r²SCAN, and a calculation can end in one that is up to 0.1 eV per atom above the lowest, with another gap and another ranking of the magnetic orders.", "With moments on an open 5f shell, the gap in r²SCAN+rVV10 was typically one to two thirds of HSE06's in our tests, both without spin–orbit coupling, which may narrow them.", "r²SCAN+rVV10 can choose the wrong magnetic order, or give one to a crystal that really has none."], "caution": "Some of these results are doubtful; see the notes after them.", "structure": {"cell": {"a": 8.045, "b": 4.687, "c": 8.816, "beta": 107.94}, "sites": [["Rb", "1a", 0, 0, 0], ["Rb", "1e", 0.5, 0.5, 0], ["La", "1f", 0, 0.5, 0.5], ["Pu", "1g", 0.5, 0, 0.5], ["Te", "2m", 0.2419, 0, 0.7088], ["Te", "2n", 0.2711, 0.5, 0.295]], "relaxed_in": "r²SCAN+rVV10", "starting_structure": "a calculated one from the Alexandria database"}, "values": {"electron_mass_mₑ": 8.8, "electron_masses_by_direction_mₑ": {"along b": 3.1, "at 4° from the normal to the bc plane": "over 50", "at 4° from c": "over 50"}, "electron_density_of_states_mass_mₑ": 7.1, "effective_density_of_conduction_states_at_300_K_per_cm3": 4.7e+20, "conduction_bottom_at": "zone-boundary point k = (0, 0.5, 0.5)", "distance_to_the_next_conduction_band_of_its_spin_eV": 0.1, "distance_to_the_conduction_bottom_of_the_other_spin_eV": 0.95, "hole_mass_mₑ": 0.52, "hole_masses_by_direction_mₑ": {"along b": 0.22, "at 7° from a": 0.9, "at 7° from the normal to the ab plane": 3.7}, "hole_density_of_states_mass_mₑ": 0.49, "effective_density_of_valence_states_at_300_K_per_cm3": 8.7e+18, "valence_top_at": "Γ", "distance_to_the_next_valence_band_of_its_spin_eV": 0.29, "distance_to_the_valence_top_of_the_other_spin_eV": 0.66}, "ground_state": {"method": "r²SCAN+rVV10", "program": "dft", "energy_above_hull_meV_per_atom": 1, "magnetic_order": "ferromagnetic", "kind_of_order_is_decided_in_this_method": false}, "notes_on_the_results": {"notes": ["Electrons, whose edge lies at the zone-boundary point k = (0, 0.5, 0.5): 3.08 mₑ along b, 100 at 4° from the normal to the bc plane and 150 at 4° from c, with a harmonic mean of 8.79. Their density-of-states mass, that of one band with both spins which would hold as many carriers as all their valleys do, is 7.08 mₑ. At the edge's own wavevector, the next band of its spin lies 0.13 eV higher. Among the states within 0.1 eV of the edge, that vertical distance falls to about 0.10 eV. The other spin's edge lies about 0.95 eV higher.", "HSE06 puts the conduction bottom at zone-boundary point k = (0.5, 0.5, −0.5), so the electrons' masses may differ from these.", "The gap of these bands, 0.50 eV, is well under HSE06's, 1.74, so a light band's mass is probably too light.", "The remaining notes are on the crystal's structure and ground state.", "The ground state's moments on plutonium are the spins alone, without the orbital moments that spin–orbit coupling brings. The real moments on plutonium, and their order, may be quite different, or they may vanish.", "The magnetic order is undecided, since the lowest states are too close to rank with confidence.", "The gap depends on the order: in r²SCAN+rVV10 and on the same k-points, another state, with opposed spins and no net moment, has a gap that is 0.41 eV wider."]}, "run_times": {"this_property": ["r²SCAN+rVV10 single point with band energies, 6 runs (8 atoms, 128 k-points, spin-polarised): from 83 s (bands at 52 k-points) to 2.6 min (bands at 320 k-points) on 16 vCPUs (Intel Xeon), summing to 11 min.", "BoltzTraP2, band interpolation and Boltzmann transport (8 atoms, 5 bands, 821 irreducible k-points): 19 s on 4 vCPUs (AMD EPYC).", "Together these used 3.1 vCPU-hours."]}}